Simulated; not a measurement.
{"formula": "Ti2Pt9Al", "space_group": "P4/mmm", "property": "electric field gradients and quadrupole couplings", "method": {"name": "r²SCAN", "program": "dft", "known_error": "These runs use's own PAW data, which differ from the ground state's."}, "notes": ["The gradients are for atoms at rest. Vzz is the tensor's principal value of largest size. A coupling is the size of eQVzz/h, for the isotope's tabulated quadrupole moment Q (Stone, IAEA, INDC(NDS)-0833, 2021). A site's number counts its element's sites in the structure's order.", "Spin–orbit coupling is left out, which can move the gradients at and beside Pt. In our tests it moved some heavy elements' by next to nothing, and Bi's in Bi₂Se₃ by over half."], "caution": "Some of these results are doubtful; see the notes after them.", "structure": {"cell": {"a": 3.911, "c": 11.723}, "sites": [["Ti", "2g", 0, 0, 0.3302], ["Pt", "1c", 0.5, 0.5, 0], ["Pt", "2e", 0, 0.5, 0.5], ["Pt", "2h", 0.5, 0.5, 0.3337], ["Pt", "4i", 0, 0.5, 0.1682], ["Al", "1a", 0, 0, 0]], "relaxed_in": "r²SCAN", "starting_structure": "a calculated one from the Alexandria database"}, "values": {"sites": {"Ti": {"Vzz_1e21_V_per_m2": 0.15, "asymmetry": 0.0, "isotope": "49Ti", "quadrupole_coupling_size_MHz": 0.905, "highest_NQR_line_MHz": 0.194}, "Pt1": {"Vzz_1e21_V_per_m2": -11.4, "asymmetry": 0.0, "Vzz_axis": "along c"}, "Pt2": {"Vzz_1e21_V_per_m2": -6.95, "asymmetry": 0.06, "Vzz_axis": "at right angles to c"}, "Pt3": {"Vzz_1e21_V_per_m2": -7.69, "asymmetry": 0.0, "Vzz_axis": "along c"}, "Pt4": {"Vzz_1e21_V_per_m2": -10.5, "asymmetry": 0.04, "Vzz_axis": "at right angles to c"}, "Al": {"Vzz_1e21_V_per_m2": 0.09, "asymmetry": 0.0, "isotope": "27Al", "quadrupole_coupling_size_MHz": 0.315, "highest_NQR_line_MHz": 0.095}}}, "ground_state": {"method": "r²SCAN", "program": "dft", "energy_above_hull_meV_per_atom": 0, "magnetic_order": "none"}, "notes_on_the_results": {"notes": ["By Löwdin's projections in the DFT code, Pt1's d orbitals hold 9.01 electrons, and dxy + dx²−y² − (dxz + dyz)/2 − dz² is +0.05, with z along the axis of Vzz; Pt3's d orbitals hold 8.95 electrons, and dxy + dx²−y² − (dxz + dyz)/2 − dz² is +0.01, with z along the axis of Vzz; Pt4's d orbitals hold 8.97 electrons, and dxy + dx²−y² − (dxz + dyz)/2 − dz² is +0.02, with z along the axis of Vzz. These counts move charge from anions to cations, so they compare only between sites with like neighbours, and to about 0.03 electron. A positive imbalance makes Vzz more positive, but uneven p orbitals, which aren't counted, often outweigh it.", "The gradient at Pt1, Pt2, Pt3 and Pt4 is what is left of large parts that cancel.", "At Ti and Al, a coarser mesh of k-points may change the gradient by up to a quarter, or by 0.04 × 10²¹ V/m² where it is small.", "We haven't compared a gradient at Pt1, Pt2, Pt3 and Pt4 with measurement, so the known error doesn't cover it."]}, "run_times": {"this_property": ["r²SCAN single point with electric field gradients (12 atoms, 1,024 k-points): 78 s on 4 vCPUs (Intel Xeon).", "r²SCAN single point with electric field gradients on a coarser k-mesh as a check (12 atoms, 486 k-points): 27 s on 4 vCPUs (Intel Xeon).", "r²SCAN single point (12 atoms, 486 k-points): 35 s on 4 vCPUs (AMD EPYC).", "Together these used 9.3 vCPU-minutes."]}}